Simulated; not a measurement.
{"formula": "CuBi2", "space_group": "C2/m", "property": "orbital make-up of the electronic states", "method": {"name": "r²SCAN+rVV10, with Löwdin's projections of the states", "program": "our DFT code", "known_error": "In our tests on 61 crystals, our DFT code and VASP agreed within 0.05 eV on a centre and 1 point on a share nine times in ten, but another choice of orbitals often changes a share by 10 to 60% of itself, and typically moves a centre by 0.1 eV, or by 0.3 for an early metal's d and 0.7 for a metal's p."}, "notes": ["Our DFT code projects the states on free atoms' orbitals, made orthogonal by Löwdin's method, and our own script averages over energy, so counts and shares are approximate.", "A shell's centre is the mean energy of the middle 80% of its filled states, over all its element's atoms, and its marks are the means around their 10% and 90% points. Its count includes its share of the bonds, so a formally empty shell has one too.", "Energies are from the Fermi level, and states are counted down to −12 eV, or −17 for Bi 6s and Bi 6p. A shell may have gaps between its marks, so its centre is a mean and needn't be a level. Weight in a distant band can pull a mark far out, and the centre too.", "Densities of states are of both spins, and are converged to about 5%, except beside narrow peaks and in dips. Those at the Fermi level are averaged over about 0.1 eV, so beside a steep edge they take in its tail.", "The rest of the states lies in shells that aren't named, such as most elements' outer s, or in no orbital, as between the atoms. Most metals' empty p shells aren't projected on, so their neighbours' counts and shares take in part of that weight.", "These states are calculated without spin–orbit coupling, which would split Bi 6p."], "structure": {"cell": {"a": 12.967, "b": 4.108, "c": 5.659, "beta": 101.25}, "sites": [["Cu", "4i", 0.2271, 0, 0.3606], ["Bi", "4i", 0.1628, 0, 0.8274], ["Bi", "4i", 0.4237, 0, 0.695]], "relaxed_in": "r²SCAN+rVV10", "starting_structure": "a calculated one from the Alexandria database"}, "values": {"filled_shells": {"Cu 3d": {"electrons_per_atom": 9.7, "centre_eV": -3.51, "lower_mark_eV": -4.4, "upper_mark_eV": -2.6}, "Bi 6s": {"electrons_per_atom": 1.9, "centre_eV": -10.98, "lower_mark_eV": -12.8, "upper_mark_eV": -5.4}, "Bi 6p": {"electrons_per_atom": 3.2, "centre_eV": -3.12, "lower_mark_eV": -6.8, "upper_mark_eV": -0.7}}, "states_at_the_fermi_level_per_eV_per_atom": 0.39, "mean_states_per_eV_per_atom_in_ranges_from_the_fermi_level": {"−1.5 to 0 eV": 0.43, "−0.3 to 0 eV": 0.42, "0 to 0.3 eV": 0.37, "0 to 1.5 eV": 0.46}, "shares_at_the_fermi_level_percent": {"Bi 6p": 79, "Cu 3d": 9, "Bi 6s": 5, "the rest": 8}, "states_at_the_fermi_level_per_eV_per_atom_of_its_element": {"Cu 3d": 0.1, "Bi 6s": 0.027, "Bi 6p": 0.47}}, "ground_state": {"method": "r²SCAN+rVV10", "program": "our DFT code", "energy_above_hull_meV_per_atom": 137, "magnetic_order": "none"}, "notes_on_the_results": {"notes": ["Within 1.5 eV of the Fermi level the density of states, per eV and atom and averaged over about 0.1 eV, is highest (0.57) at +1.35 eV. Within 1.5 eV of the Fermi level it is lowest (0.37) at +0.20 eV."]}, "run_times": {"this_property": ["Our DFT code, r²SCAN+rVV10 single point with density of states (6 atoms, 567 k-points, 3,468-point k-mesh for the density of states): 46 s on 16 vCPUs (AMD EPYC)."]}}